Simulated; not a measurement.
{"formula": "Er2MoO6", "space_group": "C2/c", "property": "orbital make-up of the electronic states", "method": {"name": "r²SCAN, with Löwdin's projections of the states", "program": "our DFT code", "known_error": "In our tests on 61 crystals, our DFT code and VASP agreed within 0.05 eV on a centre and 1 point on a share nine times in ten, but another choice of orbitals often changes a share by 10 to 60% of itself, and typically moves a centre by 0.1 eV, or by 0.3 for an early metal's d and 0.7 for a metal's p."}, "notes": ["Our DFT code projects the states on free atoms' orbitals, made orthogonal by Löwdin's method, and our own script averages over energy, so counts and shares are approximate.", "A shell's centre is the mean energy of the middle 80% of its filled states, over all its element's atoms, and its marks are the means around their 10% and 90% points. Its count includes its share of the bonds, so a formally empty shell has one too.", "What a shell has below the lowest energy that is counted, as in the 2s bands of N, O and F, is left out, so its count can be short.", "Energies are from the valence-band top, and states are counted down to −12 eV. A shell may have gaps between its marks, so its centre is a mean and needn't be a level. Weight in a distant band can pull a mark far out, and the centre too.", "The shares of the highest filled and the lowest empty state are means over any states that are degenerate with them. Those within 0.3 eV can differ, since a flatter band nearby can outweigh that state.", "The rest of the states lies in shells that aren't named, such as most elements' outer s, or in no orbital, as between the atoms. Most metals' empty p shells aren't projected on, so their neighbours' counts and shares take in part of that weight.", "The d shell of Er is wide enough to take in part of the neighbours' states, so its weight in the filled states can be too high.", "The remaining notes are on the crystal's structure and ground state.", "Er is calculated as trivalent, with its 4f electrons held in the core, so their moment and levels are left out. Its PAW file is pslibrary's, regenerated with an added f projector that was set by agreement with VASP.", "The gap in r²SCAN is usually too narrow, but the 4f levels that are left out, above all Pr's and Tb's, can really lie inside a wide gap, and make the real one narrower still."], "values": {"filled_shells": {"Er 5d": {"electrons_per_atom": 1.2, "centre_eV": -3.07, "lower_mark_eV": -5.4, "upper_mark_eV": -1.2}, "Mo 4d": {"electrons_per_atom": 3.3, "centre_eV": -5.16, "lower_mark_eV": -5.9, "upper_mark_eV": -3.5}, "O 2p": {"electrons_per_atom": 4.8, "centre_eV": -2.82, "lower_mark_eV": -5.4, "upper_mark_eV": -1.0}}, "shares_within_0.3_eV_of_the_valence_band_top_percent": {"O 2p": 93, "Er 5d": 4, "the rest": 2}, "shares_within_0.3_eV_of_the_conduction_band_bottom_percent": {"Mo 4d": 60, "O 2p": 30, "Er 5d": 5, "the rest": 5}, "shares_of_the_highest_filled_state_percent": {"O 2p": 94, "Er 5d": 4, "the rest": 2}, "shares_of_the_lowest_empty_state_percent": {"Mo 4d": 62, "O 2p": 27, "Er 5d": 3, "the rest": 8}}, "structure": {"cell": {"a": 16.235, "b": 10.911, "c": 5.29, "beta": 108.41}, "sites": [["Er", "4e", 0, 0.1067, 0.25], ["Er", "4e", 0, 0.6365, 0.25], ["Er", "8f", 0.1671, 0.1164, 0.8778], ["Mo", "8f", 0.1548, 0.3598, 0.4379], ["O", "8f", 0.0718, 0.2348, 0.582], ["O", "8f", 0.0796, 0.4694, 0.4869], ["O", "8f", 0.0913, 0.0189, 0.0789], ["O", "8f", 0.1057, 0.2798, 0.1279], ["O", "8f", 0.2285, 0.2959, 0.7431], ["O", "8f", 0.237, 0.4488, 0.3621]], "relaxed_in": "r²SCAN", "starting_structure": "a measured one from the Crystallography Open Database"}, "ground_state": {"method": "r²SCAN", "program": "our DFT code", "energy_above_hull_meV_per_atom": 0, "magnetic_order_without_4f_moments": "none"}, "run_times": {"this_property": ["Our DFT code, r²SCAN single point with density of states (36 atoms, 45 k-points, 539-point k-mesh for the density of states): 1.9 min on 16 vCPUs (AMD EPYC)."]}}